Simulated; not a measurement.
{"formula": "Na8Sb2S", "space_group": "C2/m", "property": "spin–orbit splittings at the band edges", "method": {"name": "r²SCAN with spin–orbit coupling", "program": "dft", "known_error": "In our tests on 11 semiconductors with no atom heavier than tellurium, r²SCAN's split-off energies were typically 5% under the measured ones (in Carrier and Wei, arXiv:cond-mat/0403409), while its gaps are usually too narrow, and its spin splittings have had only one test against measurement (Sakano et al., arXiv:1205.3005)."}, "notes": ["The bands, and so the gap, were made self-consistent with spin–orbit coupling, with no atom moved.", "The crystal has an inversion, which with time reversal keeps every level twofold, so no band's spins are split.", "Coordinates of k are in the reciprocal axes of the conventional cell.", "The remaining notes are on the crystal's structure and ground state.", "Without spin–orbit coupling, a narrow gap in r²SCAN+rVV10 of a compound of Sb, Te, Hg or Tl can be too wide as well as too narrow."], "values": {"r²SCAN_gap_without_the_coupling_eV": 0.9, "r²SCAN_gap_with_the_coupling_eV": 0.86, "valence_top_at": "zone-boundary point k = (1, 0, 0)", "conduction_bottom_at": "Γ", "valence_spin_splitting_meV": 0, "valence_spin_splitting_coefficient_α_eV_Å": 0, "conduction_spin_splitting_meV": 0, "conduction_spin_splitting_coefficient_α_eV_Å": 0}, "structure": {"cell": {"a": 17.737, "b": 5.19, "c": 6.743, "beta": 112.06}, "sites": [["Na", "4i", 0.1058, 0, 0.4105], ["Na", "4i", 0.1489, 0, 0.9365], ["Na", "4i", 0.2842, 0, 0.7306], ["Na", "4i", 0.4933, 0, 0.2333], ["Sb", "4i", 0.3331, 0, 0.3228], ["S", "2a", 0, 0, 0]], "relaxed_in": "r²SCAN+rVV10", "starting_structure": "a calculated one from the Alexandria database"}, "ground_state": {"method": "r²SCAN+rVV10", "program": "dft", "energy_above_hull_meV_per_atom": 40, "magnetic_order": "none"}, "notes_on_the_results": {"notes": ["Without the coupling, neither edge is a threefold level that lies clear of the other bands, so no split-off energy is given."]}, "run_times": {"this_property": ["r²SCAN single point, 2 runs (11 atoms): 12 s (36 k-points) and 20 s (144 k-points) on 4 vCPUs (Intel Xeon).", "r²SCAN single point with band energies (11 atoms, 72 k-points, bands at 112 k-points): 10 s on 16 vCPUs (Intel Xeon).", "r²SCAN single point with band energies (11 atoms, 72 k-points, bands at 10 k-points): 18 s on 4 vCPUs (Intel Xeon).", "r²SCAN+SOC single point with band energies (11 atoms, 48 k-points, with a search for the band edges over many further k-points): 31 s on 16 vCPUs (Intel Xeon).", "Together these used 14 vCPU-minutes."]}}